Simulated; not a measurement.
{"formula": "Fe2Pt", "space_group": "Pnma", "property": "Bader charges", "method": {"name": "r²SCAN, with Bader's analysis of the density", "program": "our DFT code", "known_error": "In our tests on over 100 crystals, our DFT code's and VASP's mean charges of an element differed by 0.01 e in the median, and by about 0.3 e at most, in perchlorates, where our DFT code's match a calculation with all the electrons."}, "notes": ["Sites are numbered by element in the order of the structure's list, and are given only where an element's atoms differ by 0.05 e or more.", "A Bader charge is not an oxidation state: in a salt it's usually smaller, and in an alloy it also counts how the atoms share the space.", "Our own script averages the atoms' charges, and gives any maximum of the density on a bond between two like atoms of a non-metal or metalloid to those atoms.", "Electrons between the atoms, as in an electride, count as an atom's unless the density has a maximum there.", "The values leave out spin–orbit coupling.", "The remaining notes are on the crystal's structure and ground state.", "r²SCAN puts the magnetic metals Cr, Fe and Co too low in energy beside many of their compounds, so one that has been made can seem unstable, most of all where that element is among its competing phases.", "r²SCAN can give a metal moments that are too large, or that the real one lacks, and can choose the wrong order."], "values": {"mean_charges_e": {"Fe": 0.52, "Pt": -1.04}, "charges_of_unlike_sites_e": {"Fe1": 0.49, "Fe2": 0.55}, "mean_basin_volumes_Å3": {"Fe": 10.8, "Pt": 18.5}}, "structure": {"cell": {"a": 5.31, "b": 3.783, "c": 7.99}, "sites": [["Fe", "4c", 0.1137, 0.25, 0.0718], ["Fe", "4c", 0.1448, 0.25, 0.738], ["Pt", "4c", 0.1204, 0.25, 0.4049]], "relaxed_in": "r²SCAN", "starting_structure": "a calculated one from the Alexandria database"}, "ground_state": {"method": "r²SCAN", "program": "our DFT code", "energy_above_hull_meV_per_atom": 37, "magnetic_order": "ferromagnetic"}, "run_times": {"this_property": ["Our DFT code, r²SCAN single point with Bader charges (12 atoms, 560 k-points, spin-polarised): 59 s on 16 vCPUs (AMD EPYC)."]}}